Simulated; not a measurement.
{"formula": "BaZn2As2", "space_group": "Pnma", "property": "relaxed structure and ground state", "method": {"name": "LDA", "program": "dft", "in_general": "The crystal is relaxed with density functional theory in a plane-wave PAW code, using LDA, the local density approximation, with spin. DFT starts from a learned potential's guess (PET-MAD or PET-OMat) where that lies near the starting structure, and from the starting structure too where the guess goes far. A few collinear magnetic orders are tried wherever a moment survives, and the relaxation keeps the starting symmetry unless such an order lowers it. All this is at 0 K, for perfectly ordered crystals, without zero-point energy, spin–orbit coupling, a Hubbard U or long-range dispersion forces.", "caveats": ["Its PAW files were made for PBE, and in tests two programs' LDA formation energies typically differed by 0.01 eV per atom, and by 0.02 in oxides."]}, "values": {"volume_Å3_per_atom": 21.65, "density_g_per_cm3": 6.41, "formation_energy_eV_per_atom": -0.712, "band_gap_eV": 0.08, "least_direct_gap_eV": 0.08, "magnetic_order": "none"}, "structure": {"cell": {"a": 9.759, "b": 4.163, "c": 10.656}, "sites": [["Ba", "4c", 0.2463, 0.25, 0.3254], ["Zn", "4c", 0.049, 0.25, 0.6186], ["Zn", "4c", 0.098, 0.25, 0.0487], ["As", "4c", 0.351, 0.25, 0.039], ["As", "4c", 0.4761, 0.25, 0.6603]], "relaxed_in": "LDA", "starting_structure": "a measured one from the Crystallography Open Database", "before_relaxation": {"space_group": "Pnma", "cell": {"a": 10.01, "b": 4.246, "c": 10.91}, "sites": [["Ba", "4c", 0.2465, 0.25, 0.3248], ["Zn", "4c", 0.0498, 0.25, 0.6154], ["Zn", "4c", 0.0964, 0.25, 0.05], ["As", "4c", 0.348, 0.25, 0.0386], ["As", "4c", 0.4792, 0.25, 0.6618]]}}, "measured": ["Measured at an unlisted temperature: a = 10.010 Å, b = 4.246 Å and c = 10.910 Å (Zeitschrift für Naturforschung B 33, 151, 1978; COD 7221354). The relaxed volume is 6.6% smaller. In the measured cell, the relaxed fractional coordinates put every atom within 0.04 Å of its measured place."], "notes_on_the_results": {"notes": ["Relaxed BaZn₂As₂: space group Pnma, 20 atoms in the primitive cell, 21.65 Å³ per atom, 6.41 g/cm³", "Neighbours: Ba has 7 As at 3.22 to 3.48 Å and 1 Zn at 3.28 Å [2 more As at 4.12 to 4.21 Å]. Zn1 has 4 As (2 at 2.45, 1 at 2.46 and 1 at 2.56 Å) [ZnAs₄, with angles of 94, 114, 116 and 117°]. Zn2 has 4 As (1 at 2.47, 2 at 2.50 and 1 at 2.53 Å) and 2 Zn at 3.01 Å [ZnAs₄ tetrahedron, angles 106 to 116°]. As1 has 4 Zn (2 at 2.45, 1 at 2.47 and 1 at 2.56 Å) and 3 Ba (1 at 3.22 and 2 at 3.23 Å). As2 has 4 Zn (1 at 2.46, 2 at 2.50 and 1 at 2.53 Å) and 4 Ba (2 at 3.42 and 2 at 3.48 Å).", "Formation energy: −0.712 eV per atom, from bcc Ba (space group Im-3m), hcp Zn (space group P6_3/mmc) and grey As (space group R-3m).", "Magnetism: no moments. No lower state came from starting with parallel spins.", "Band gap (LDA): 0.08 eV, direct, at Γ."]}, "run_times": {"this_calculation": ["LDA single point, 4 runs (20 atoms): from 21 s (24 k-points, spin-polarised) to 37 s (84 k-points, spin-polarised, light settings) on 4 vCPUs (AMD EPYC), summing to 1.9 min.", "LDA single point (20 atoms, 216 k-points): 17 s on 16 vCPUs (Intel Xeon).", "LDA relaxation, 2 runs (20 atoms): 9 s (40 k-points, 5 steps) and 9 s (84 k-points, 3 steps) on 16 vCPUs (AMD EPYC).", "LDA single point with band energies (20 atoms, 108 k-points, bands at 117 k-points): 24 s on 16 vCPUs (Intel Xeon).", "LDA single point with band energies (20 atoms, 108 k-points, bands at 4 k-points): 24 s on 4 vCPUs (AMD EPYC).", "Together these used 25 vCPU-minutes."]}}